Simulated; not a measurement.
{"formula": "ScCo3Ge2", "space_group": "P6/mmm", "property": "plasma frequency and Fermi velocity", "method": {"name": "r²SCAN", "program": "The DFT code and BoltzTraP2 26.3.1", "known_error": "In our tests on 28 metals, its plasma frequencies missed the measured ones by 13% in the median and were mostly too high, most of all in the magnets Fe and FeSn, at 1.7 and 2.6 times the measured."}, "notes": ["BoltzTraP2 interpolated the bands from 1464 irreducible k-points. The sums over the Fermi surface are at 300 K, without spin–orbit coupling, averaged over magnetic domains. The plasma frequency is Drude's, unscreened. All electrons are taken to have one mean free path λ, which isn't calculated. Correlations that make electrons heavier are left out.", "These are the figures of the magnetic order that is given, and can change much with that order.", "The remaining notes are on the crystal's structure and ground state.", "r²SCAN puts the magnetic metals Cr, Fe and Co too low in energy beside many of their compounds, so one that has been made can seem unstable, most of all where that element is among its competing phases.", "r²SCAN can give a metal moments that are too large, or that the real one lacks, and can choose the wrong order."], "caution": "The crystal's structure or ground state is in some doubt; see the notes after the results.", "values": {"plasma_frequency_eV": 3.11, "rms_fermi_velocity_1e5_m_per_s": 3.36, "resistivity_times_mean_free_path_1e-16_ohm_m2": 18.5, "lowest_plasma_frequency_eV": 2.64, "highest_plasma_frequency_eV": 3.87, "resistivity_times_mean_free_path_along_best_axis_1e-16_ohm_m2": 12.8, "resistivity_times_mean_free_path_along_worst_axis_1e-16_ohm_m2": 23.9}, "structure": {"cell": {"a": 5.08, "c": 3.678}, "sites": [["Sc", "1a", 0, 0, 0], ["Co", "3g", 0.5, 0, 0.5], ["Ge", "2c", "1/3", "2/3", 0]], "relaxed_in": "r²SCAN", "starting_structure": "a calculated one from the Alexandria database"}, "ground_state": {"method": "r²SCAN", "program": "dft", "energy_above_hull_meV_per_atom": 111, "magnetic_order": "antiferromagnetic", "kind_of_order_is_decided_in_this_method": false}, "notes_on_the_results": {"notes": ["The plasma frequency is 2.64 eV in the ab plane and 3.87 along c, with a root mean square of 3.11. On their own k-mesh, these sums have 0.45 states per eV and atom at the Fermi level.", "The resistivity times λ is 23.9 × 10⁻¹⁶ Ω m² in the ab plane and 12.8 along c, with a harmonic mean of 18.5.", "The remaining notes are on the crystal's structure and ground state.", "The magnetic order is undecided, since the lowest states are too close to rank with confidence.", "In its magnetic order, a distortion strains the crystal by up to 0.8%, which is averaged out in the structure that is given."]}, "run_times": {"this_property": ["r²SCAN single point with band energies, 9 runs (12 atoms, 700 k-points, spin-polarised): from 22 s (bands at 90 k-points) to 1.8 min (bands at 488 k-points) on 16 vCPUs, summing to 8.1 min.", "BoltzTraP2, band interpolation and Boltzmann transport, 4 runs (12 atoms): from 4 s (12 bands, 90 irreducible k-points) to 16 s (16 bands, 1,464 irreducible k-points) on 4 vCPUs (Intel Xeon), summing to 30 s.", "Together these used 2.2 vCPU-hours."]}}